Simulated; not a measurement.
{"formula": "Ta14WMo", "space_group": "P4/mmm", "property": "optical response and colour of a metal", "method": {"name": "r²SCAN", "program": "dft", "known_error": "In our tests on 21 metals, its reflectance near 633 nm missed the measured one by 4 percentage points in the median, but by 19 to 28 in copper, TiN and AuAl₂, and in an earlier test by 38 in VN."}, "notes": ["The spectrum is that of independent particles, without local fields or spin–orbit coupling. The free electrons' damping isn't calculated, but taken as 0.1 eV. The transitions between bands are smeared by 0.1 eV, and their lifetimes, which would smooth peaks and dips, are left out.", "A reflectance is a flat surface's at normal incidence, and the colour is that of its mirror reflection in daylight. They and ε are means over polarisations. The film is free-standing and has that mean ε, and the sunlight is AM1.5G. The sphere is far smaller than the wavelength, and a value for a range is a mean over photon energy. The dip is the lowest clear local minimum from 390 to 750 nm, and its place is only rough.", "The lowest plasmon is taken as the first energy at which ε₁ rises through zero with an ε₂ under 2, or under 5 if that zero is sharp. The strongest peak of energy loss can lie far higher. Over 8 eV ε₁ often grazes zero, so the plasmon can be many eV wide, and another zero could have counted. Its energy hasn't been tested against measurement."], "structure": {"cell": {"a": 6.562, "c": 6.579}, "sites": [["Ta", "1a", 0, 0, 0], ["Ta", "1c", 0.5, 0.5, 0], ["Ta", "2e", 0, 0.5, 0.5], ["Ta", "2f", 0, 0.5, 0], ["Ta", "8r", 0.2504, 0.2504, 0.2556], ["W", "1b", 0, 0, 0.5], ["Mo", "1d", 0.5, 0.5, 0.5]], "relaxed_in": "r²SCAN", "starting_structure": "a calculated one from the Alexandria database"}, "values": {"unscreened_plasma_energy_of_free_electrons_eV": 7.83, "least_unscreened_plasma_energy_over_polarisations_eV": 7.77, "polarisation_of_plasmon_and_onset": "none, as they are those of the mean ε", "lowest_plasmon_eV": 22.51, "interband_onset_eV": null, "reflectance_percent": {"450 nm": 45, "550 nm": 42, "633 nm": 46, "650 nm": 48}, "permittivity_at_633_nm": {"ε1": -1.4, "ε2": 10}, "dip_in_reflectance": {"wavelength_nm": 570, "reflectance_percent": 42}, "interband_ε2": {"0.5 eV": 37, "0.75 eV": 14, "1 eV": 8.0, "1.25 eV": 7.2, "1.5 eV": 7.8, "2 eV": 9.8, "3 eV": 17, "5 eV": 16}, "plasmonic_quality_−ε1/ε2_at_633_nm": 0.14, "colour_CIELAB": {"L*": 72, "a*": 3, "b*": -3, "C*": 4}, "sunlight_absorbed_by_an_opaque_piece_percent": 33, "daylight_through_a_10_nm_film_percent": 35, "width_of_hyperbolic_range_eV": 0.0, "absorption_of_a_small_sphere_in_water_um2_per_um3": {"400 to 700 nm": 16, "700 to 1350 nm": 5.2}, "mean_interband_ε2_from_800_to_2500_nm": 12}, "ground_state": {"method": "r²SCAN", "program": "dft", "energy_above_hull_meV_per_atom": 24, "magnetic_order": "none"}, "notes_on_the_results": {"notes": ["The free electrons' plasma energy is 7.83 eV (7.9 across c and 7.8 along c). The mean ε₁ first rises through zero at 2.03 eV, but with an ε₂ of 11 that is too damped to count as a plasmon. The lowest zero that is sharp, or has little loss, is the plasmon at 22.51 eV.", "Up to 8 eV, the mean ε₂ of the transitions between bands has local peaks of 17 at 3.2 eV and 20 at 5.7 eV. It is already over 1 at 0.3 eV, the lowest energy that is looked at, so no onset is given. A clear window, in which it stays under 1 just above the plasmon, is looked for only where the plasmon lies under 5 eV.", "At 633 nm, depending on the polarisation, it reflects 45% across c and 47% along c, a contrast of 2 points.", "Between 0.5 and 5 eV, a small sphere of it in water absorbs with its most prominent peak at 1.87 eV, where its cross-section for each volume is 20 μm² per μm³ and ε is −3.3 + 9.6i for the polarisation that absorbs most. By 5 eV that cross-section has risen further, to 28. The sphere's plasmon needs ε₁ near −3.5 and a small ε₂."]}, "run_times": {"this_property": ["r²SCAN single point with independent-particle optics (16 atoms, 200 k-points, 100-point k-mesh for the optics, 276 bands, k·p interpolation between the k-points): 3.6 min on 4 vCPUs (AMD EPYC)."]}}